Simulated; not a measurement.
{"step": "CH2CHCHCHO* + O* → CH2CHCHCO* + OH*", "face": "Rh(211)", "about": "Part of a network of reactions for the thermal atomic layer deposition of Rh on itself. The slab was cut from the crystal at rev-vdW-DF2's lattice (a = 3.811 Å), and is 8.4 Å thick, with its lowest 50% of atoms held. It has (111) terraces three atoms wide, between (100) steps. In rev-vdW-DF2's tests of this slab with Cl, CO and an adatom, a finer k-mesh than the energies' moved an energy of adsorption by up to 0.02 eV (1.3%), a wider cell (where the site was the same) by 0.006 eV (0.4%), and more held layers by 0.03 eV (1.7%), where the percentages are of those energies' mean size. The clean slab has no moment in rev-vdW-DF2, but r²SCAN+rVV10 has a magnetic state that is 2 meV an atom lower, which isn't used.", "method": "Plane-wave PAW DFT in our DFT code. rev-vdW-DF2 made the structures and vibrations, from starts that learned potentials proposed, and r²SCAN+rVV10, optB88-vdW and RPBE are single points on those structures. optB88-vdW is close kin to rev-vdW-DF2, so their agreement shows little, and RPBE has no dispersion, so it binds large fragments too weakly. A star marks what is adsorbed. Each fragment is alone in its cell on a clean face, where a film that grows is crowded and rough. Energies are electronic, with no zero-point energy unless they say so. The slab is Rh72, with its lowest 36 atoms held, in a cell of 1.07 nm² by 25 Å, with a dipole correction. Its k-mesh is 2×2 shifted for structures and 3×3 for energies, which are extrapolated from a Gaussian smearing of 0.2 eV. Each energy had a search for lower electronic states. rev-vdW-DF2's also tested for a magnet, and the other methods have spin only where it found one. Wavenumbers are with the slab held still, so by the reduced mass the stretch of a bond to one of its atoms is too low, by up to about half where that atom is much the lighter. Reactants and products are each at their lowest found, and apart, from runs that aren't among those timed here. Atoms count as bonded within 1.22 times the sum of their covalent radii plus 0.1 Å, and hollows of different stacking aren't told apart.", "search": "The learned potential PET-MAD began 18 scans and 40 guesses with the bonds half made, and refined the lowest, which it also tried at 24 other places. Another learned potential climbed from 32 copies of the lowest tops. DFT tried 4 of the lowest paths, and a lower one may exist. Moves between sites and conformers are taken to be faster than the step. One calculator jumped between all these structures, which is the likely cause of any warning on its trajectory's energy.", "known_errors": ["Against 15 barriers of small molecules on Ru, Rh, Ir and NiAl, derived from measurements (three are those of functionals that match molecular beams, one of them RPBE), the mean absolute error was 0.41 eV (46% of the mean size) in rev-vdW-DF2, 0.50 (55%) in r²SCAN+rVV10, 0.35 (39%) in optB88-vdW and 0.16 (18%) in RPBE. On average rev-vdW-DF2 put the 7 from the gas 0.56 eV (77%) too low, the 5 splittings on the surface 0.29 eV (31%) too low and the 3 recombinations 0.28 eV (22%) too high. In rev-vdW-DF2, 29 differences between them of over 0.2 eV (0.87 on average) were 58% off, and 86% had the right sign. So rev-vdW-DF2 missed our pass mark (0.2 eV and 25%, with differences under 50% off and 85% right in sign). RPBE met it. Trends between faces are barely tested. No measured case had a halogen, a precursor or a large ligand, or was on Mo or a silicide.", "A random 162 steps were searched again on PET-MAD alone, about three times as hard and from another seed. In rev-vdW-DF2 its top was over 0.1 eV lower (about 14% of a typical barrier) in 24, and that much higher in 11. Only 10 of the lower ones were converged saddles that lead to the products, and those were at most 0.5 eV lower.", "As a test of the program alone, VASP made r²SCAN+rVV10 single points on the same structures for 1099 steps of smaller fragments without spin. Its barriers differed from our DFT code's by a mean 0.004 eV (0.6% of their mean size), and by at most 0.03."], "outcome": "The top is a saddle that was converged on DFT's forces, with a negative curvature along its mode. DFT relaxations from its two sides gave the structures before and after it. Those could stop at 0.05 eV/Å, so either may be a shelf and no true minimum.", "top_above_the_reactants_eV": {"rev-vdW-DF2": 1.51, "r²SCAN+rVV10": 1.55, "optB88-vdW": 1.57, "RPBE": 1.78, "range": "0.27 eV, 17% of their mean size (0.06 eV without RPBE)"}, "reaction_energy_eV": {"rev-vdW-DF2": 0.02, "r²SCAN+rVV10": -0.1, "optB88-vdW": 0.09, "RPBE": 0.32, "range": "0.42 eV, 317% of their mean size (0.19 eV without RPBE)", "signs": "differ"}, "rates": {"about": "By transition-state theory, at kT/h over the highest in free energy of the top and the two sides, with no tunnelling, diffusion or count of equivalent paths. Where two fragments meet, a constant is per site, and is to be multiplied by both coverages. The adsorbate's atoms vibrate harmonically on a rigid slab, with imaginary modes and those under 50 cm⁻¹ raised to that, which understates the entropy of what is loosely bound.", "°C": [200, 300, 400], "forward": {"rev-vdW-DF2_zero_point_change_to_the_top_eV": -0.17, "rev-vdW-DF2_prefactor_over_the_top_at_300_°C_per_s": "3.2e+12", "log10_rate_constant_per_s": {"rev-vdW-DF2": [-1.9, 0.7, 2.5], "r²SCAN+rVV10": [-2.3, 0.3, 2.2], "optB88-vdW": [-2.4, 0.2, 2.1], "RPBE": [-4.7, -1.7, 0.5], "range": [2.8, 2.4, 2.0], "range_without_RPBE": [0.5, 0.5, 0.4]}}, "backward": {"rev-vdW-DF2_zero_point_change_to_the_top_eV": -0.15, "rev-vdW-DF2_prefactor_over_the_top_at_300_°C_per_s": "4.2e+12", "log10_rate_constant_per_s": {"rev-vdW-DF2": [-1.7, 0.8, 2.6], "r²SCAN+rVV10": [-3.5, -0.6, 1.4], "optB88-vdW": [-1.6, 0.9, 2.7], "RPBE": [-1.3, 1.1, 2.9], "range": [2.2, 1.7, 1.5], "range_without_RPBE": [1.9, 1.5, 1.3]}}}, "in_rev-vdW-DF2": {"apart": {"CH2CHCHCHO*": "C to 1 Rh (×4); O to 1 Rh", "O*": "O to 2 Rh", "CH2CHCHCO*": "C to 1 Rh (×3); C to 2 Rh; O to 1 Rh", "OH*": "O to 2 Rh"}, "along_the_path": {"before": {"eV_against_the_top_on_the_structures_mesh": -1.14, "parting_C8–H9_Å": 1.1, "forming_H9–O11_Å": 2.37, "bonded": "C to 1 Rh (×4); O to 1 Rh; O to 3 Rh"}, "top": {"eV_against_the_top_on_the_structures_mesh": 0.0, "parting_C8–H9_Å": 1.54, "forming_H9–O11_Å": 1.12, "bonded": "C to 1 Rh (×4); O to 1 Rh; O to 3 Rh"}, "after": {"eV_against_the_top_on_the_structures_mesh": -0.6, "parting_C8–H9_Å": 2.64, "forming_H9–O11_Å": 0.98, "bonded": "C to 1 Rh (×4); O to 1 Rh; O to 2 Rh"}}, "at_the_top": {"bonds_to_the_slab_Å": {"C1–Rh(s)": [2.15], "C4–Rh(s)": [2.28], "C6–Rh(s)": [2.18], "C8–Rh(s)": [2.05], "O10–Rh(s)": [2.07], "O11–Rh(s)": [2.07, 2.11, 2.29]}, "own_bonds_Å": {"C1–C4": 1.42, "C4–C6": 1.45, "C6–C8": 1.44, "C8–O10": 1.28}, "bader_charge_e": -0.97, "bader_charges_e": {"C1": -0.1, "C4": -0.07, "C6": -0.07, "C8": 0.51, "O10": -1.0, "O11": -0.91}, "work_function_eV": {"clean": 5.15, "with_it": 4.84}, "d_band_centre_of_the_bonded_atoms_when_clean_eV": -1.73, "largest_move_of_a_slab_atom_Å": 0.1, "wavenumbers_cm-1": "844i 70 111 130 237 259 292 315 341 374 433 439 464 540 651 696 812 866 898 930 978 1068 1147 1178 1197 1243 1384 1410 1460 3011 3017 3038 3094", "structure_Å": "C1 0.00 0.00 2.23; H2 -0.61 -0.82 2.62; H3 -0.33 1.00 2.51; C4 1.38 -0.21 2.00; H5 2.03 0.66 1.85; C6 2.06 -1.49 2.15; H7 1.58 -2.29 2.73; C8 3.41 -1.65 1.67; H9 4.04 -0.36 1.10; O10 4.25 -2.58 1.91; O11 4.39 0.51 0.49; Rh(s) 0.13 -0.15 0.09; Rh(s) 2.22 -1.88 0.01; Rh(s) 4.35 -3.56 0.09; Rh(s) 3.66 -0.11 -1.39; Rh(s) 3.99 2.44 -0.67; Rh(s) 6.10 0.70 -0.65"}}, "run_times": ["a search for a fragment's poses with the learned potential PET-MAD (82 atoms): 543 s on 16 vCPUs (AMD EPYC).", "a search for a step's saddles with the learned potential PET-MAD (83 atoms): 1,441 s on 16 vCPUs (AMD EPYC).", "rev-vdW-DF2 search for a saddle and its ends in our DFT code, with the learned potential PET-MAD choosing the steps, 2 runs (83 atoms): 787 to 851 s each on 16 vCPUs (AMD EPYC, Intel Xeon).", "rev-vdW-DF2 relaxation of a slab in our DFT code (72 atoms): 34 s on 16 vCPUs (AMD EPYC).", "rev-vdW-DF2 single point on a slab in our DFT code, with a search for lower electronic states, 3 runs (72 to 83 atoms): 25 to 428 s each on 16 vCPUs (AMD EPYC).", "r²SCAN+rVV10 single point on a slab in our DFT code, with a search for lower electronic states, 2 runs (72 to 83 atoms): 122 to 436 s each on 16 vCPUs (AMD EPYC, Intel Xeon).", "optB88-vdW single point on a slab in our DFT code, with a search for lower electronic states, 2 runs (72 to 83 atoms): 38 to 129 s each on 16 vCPUs (AMD EPYC, Intel Xeon).", "RPBE single point on a slab in our DFT code, with a search for lower electronic states, 2 runs (72 to 83 atoms): 29 to 39 s each on 16 vCPUs (AMD EPYC).", "searches for saddles and their ends with a learned potential, and not DFT (83 atoms): 6 s on one shared H100.", "rev-vdW-DF2 force constants of an adsorbate by finite differences in our DFT code, 2 runs (83 atoms): 792 to 866 s each on 16 vCPUs (AMD EPYC)."]}